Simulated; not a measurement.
{"formula": "SrCaPtAu", "space_group": "Amm2", "property": "Bader charges", "method": {"name": "r²SCAN, with Bader's analysis of the density", "program": "our DFT code", "known_error": "In our tests on over 100 crystals, our DFT code's and VASP's mean charges of an element differed by 0.01 e in the median, and by about 0.3 e at most, in perchlorates, where our DFT code's match a calculation with all the electrons."}, "notes": ["A Bader charge is not an oxidation state: in a salt it's usually smaller, and in an alloy it also counts how the atoms share the space.", "Our own script averages the atoms' charges, and gives any maximum of the density on a bond between two like atoms of a non-metal or metalloid to those atoms.", "Electrons between the atoms, as in an electride, count as an atom's unless the density has a maximum there.", "The values leave out spin–orbit coupling."], "structure": {"cell": {"a": 4.51, "b": 4.126, "c": 11.123}, "sites": [["Sr", "2a", 0, 0, 0], ["Ca", "2b", 0.5, 0, 0.281], ["Pt", "2a", 0, 0, 0.7227], ["Au", "2b", 0.5, 0, 0.5695]], "relaxed_in": "r²SCAN", "starting_structure": "a calculated one from the Alexandria database"}, "values": {"mean_charges_e": {"Sr": 1.36, "Ca": 1.4, "Pt": -1.53, "Au": -1.23}, "mean_basin_volumes_Å3": {"Sr": 19.2, "Ca": 14.9, "Pt": 35.6, "Au": 33.7}}, "ground_state": {"method": "r²SCAN", "program": "our DFT code", "energy_above_hull_meV_per_atom": 20, "magnetic_order": "none"}, "run_times": {"this_property": ["Our DFT code, r²SCAN single point with Bader charges (4 atoms, 2,112 k-points): 63 s on 4 vCPUs (Intel Xeon)."]}}